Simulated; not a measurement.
{"formula": "Y6MnSi2S14", "space_group": "P3", "property": "surface energy and band edges", "of": {"face": "(0 0 0 1)", "terminations": ["3 Y, with 3 S at 0.25 Å beneath it as cut", "Si, with 4 S at 0.83 Å beneath it as cut"]}, "method": {"name": "r²SCAN on a slab", "program": "dft"}, "notes": ["The cut breaks 14.2 Y–S (2.84 to 3.20 Å) and 1.2 Si–S (2.09 Å) bonds per nm², for the two new faces together.", "The slab's two sides differ, so its energy and stress are their means, and any pair of numbers is in the order of the terminations.", "The slab is bare and stoichiometric. A learned potential (PET-OMat) chose its cut.", "The remaining notes are on the crystal's structure and ground state.", "r²SCAN can choose the wrong magnetic order, or give one to a crystal that really has none."], "caution": "Some of these results are doubtful; see the notes after them.", "structure": {"cell": {"a": 9.864, "c": 5.675}, "sites": [["Y", "3d", 0.1296, 0.3573, 0], ["Y", "3d", 0.3586, 0.229, 0.5053], ["Mn", "1a", 0, 0, 0.2815], ["Si", "1b", "1/3", "2/3", 0.4115], ["Si", "1c", "2/3", "1/3", 0.9192], ["S", "1b", "1/3", "2/3", 0.7812], ["S", "1c", "2/3", "1/3", 0.2883], ["S", "3d", 0.0909, 0.2503, 0.527], ["S", "3d", 0.1066, 0.5841, 0.2637], ["S", "3d", 0.2498, 0.1569, 0.0433], ["S", "3d", 0.5222, 0.1069, 0.77]], "relaxed_in": "r²SCAN", "starting_structure": "a calculated one from the Materials Project", "slab": {"atoms": 138, "thickness_A": 17.0, "surface_cell": {"a": 9.86, "b": 17.08, "gamma": 90.0}}}, "values": {"mean_surface_energy_J_per_m2": null, "ionisation_energy_eV": null, "electron_affinity_eV": null}, "ground_state": {"method": "r²SCAN", "program": "dft", "energy_above_hull_meV_per_atom": 0, "magnetic_order": "antiferromagnetic"}, "notes_on_the_results": {"notes": ["As cut, the slab has an electric field inside, from a polar cut or from charge that passes between its sides, and it wasn't relaxed. Another termination of this face needn't have one. Such a field tilts a slab's levels, and makes its energy depend on its thickness. So its figures are unreliable, and none is given as a value.", "The remaining notes are on the crystal's structure and ground state.", "Without a U, the gap in r²SCAN of a compound with moments on an open d shell can be several times too narrow."], "on_the_method": {"known_error": "None applies, since it gives no value."}}, "run_times": {"this_property": ["The learned potential PET-OMat, first guess at the structure, which DFT may not use (46 atoms): 11 s on 4 vCPUs (AMD EPYC).", "The learned potential PET-OMat, screening and relaxations of candidate slabs, 5 runs: from 88 s (at most 96 atoms, 1 face) to 6.2 min (at most 200 atoms, 5 faces) on 16 vCPUs, summing to 17 min.", "r²SCAN single point, 23 runs (spin-polarised): from 23 s (46 atoms, 18 k-points) to 21 min (138 atoms, 6 k-points, cell with vacuum) on 16 vCPUs, summing to 1.8 h.", "r²SCAN single point, 6 runs (138 atoms, spin-polarised, cell with vacuum): from 9.2 min to 32 min (both of those: 30 k-points) on 32 vCPUs, summing to 98 min.", "r²SCAN relaxation in a fixed cell, 5 runs (4 k-points, spin-polarised, cell with vacuum): from 87 s (92 atoms, 6 steps) to 5.9 min (138 atoms, 6 steps) on 16 vCPUs, summing to 18 min.", "r²SCAN single point with band energies, 3 runs (spin-polarised): from 45 s (46 atoms, 12 k-points, bands at 1 k-point) to 14 min (138 atoms, 4 k-points, bands at 14 k-points, cell with vacuum) on 16 vCPUs (Intel Xeon), summing to 24 min.", "HSE06 single point with band energies (46 atoms, 8 k-points, bands at 5 k-points, spin-polarised): 8.5 min on 32 vCPUs (AMD EPYC).", "HSE06 single point, 2 runs (92 atoms, 4 k-points, spin-polarised, cell with vacuum): 7.8 to 9.6 min each on 16 vCPUs (AMD EPYC).", "Together these used 105 vCPU-hours.", "These runs were for 8 cuts of its faces together."]}}